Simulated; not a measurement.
{"formula": "CsNiPuS3", "space_group": "Cmcm", "property": "relaxed structure and formation energy", "method": {"name": "r²SCAN+rVV10", "program": "dft", "known_error": "On compounds of Pa to Cm in our tests, with or without rVV10, it missed over 50 measured formation enthalpies by 0.07 to 0.08 eV per atom and 147 volumes by 2.2% on average."}, "notes": ["A learned potential took the relaxation's first steps, and DFT finished it. No distortion of lower symmetry was looked for, except any that an order of spins or orbitals brings, so the crystal may be unstable against one.", "The values with spin–orbit coupling rest on a further run, with no atom moved and the spins started along c. All the others leave it out. With Pa to Cm we haven't tested the coupling's effect on the formation energy against measurement, and it can differ much between functionals and between programs.", "The hull is built from a list of measured and predicted phases of these elements, in the same method. Most of those were relaxed by a learned potential and then loosely by DFT, which in a few left the potential's cell as it was.", "In our tests the cohesive energies of 22 transition metals missed by 0.4 eV per atom on average, and a compound carries its elements' errors in proportion.", "In our tests the cohesive energies of Th to Cm missed by up to 1 eV per atom.", "The density takes Pu's mass number as 244.", "A label such as S1 counts that element's sites, in the structure's order.", "Our list of phases has no other structure of this formula, so none was compared.", "A partly filled 5f shell has several states in r²SCAN, and a calculation can end in one that is up to 0.1 eV per atom above the lowest, with another gap and another ranking of the magnetic orders.", "The moments on plutonium are the spins alone, without the orbital moment, which opposes the spin and is usually as large or larger. The real moments on plutonium, and their order, may be quite different, or they may vanish. With five 5f electrons plutonium's real moment is about 1 μB at most, and with six it is zero, so a larger spin here doesn't mean a larger real moment.", "Plutonium has no stable isotope, so this crystal is radioactive.", "r²SCAN+rVV10 can choose the wrong magnetic order, or give one to a crystal that really has none."], "caution": "Some of these results are doubtful; see the notes after them.", "structure": {"cell": {"a": 3.964, "b": 14.974, "c": 10.331}, "sites": [["Cs", "4c", 0, 0.2631, 0.25], ["Ni", "4c", 0, 0.5367, 0.25], ["Pu", "4a", 0, 0, 0], ["S", "4c", 0, 0.956, 0.25], ["S", "8f", 0, 0.3848, 0.563]], "relaxed_in": "r²SCAN+rVV10", "before_relaxation": {"source": "a calculated one from the Open Quantum Materials Database", "space_group": "Cmcm", "cell": {"a": 3.948, "b": 15.351, "c": 10.277}, "sites": [["Cs", "4c", 0, 0.2607, 0.25], ["Ni", "4c", 0, 0.5324, 0.25], ["Pu", "4a", 0, 0, 0], ["S", "4c", 0, 0.9538, 0.25], ["S", "8f", 0, 0.3894, 0.5633]]}}, "values": {"formation_energy_eV_per_atom": -1.503, "energy_above_hull_meV_per_atom": 0, "cohesive_energy_eV_per_atom": 4.61, "band_gap_eV": 0.07, "gap_is_direct": false, "least_direct_gap_eV": 0.1, "density_g_per_cm3": 5.76, "volume_Å3_per_atom": 25.55, "magnetic_order": "ferrimagnetic", "kind_of_order_is_decided_in_this_method": false, "net_moment_μB_per_formula_unit": 3.0, "formation_energy_with_spin_orbit_eV_per_atom": -1.504, "band_gap_with_spin_orbit_eV": 0.0, "dimensions_of_bonding": 3, "is_polar": false, "nearest_neighbours_Å": {"Ni–S": 2.26, "Pu–S": 2.67, "Cs–S": 3.5}, "neighbours": {"Cs": "8 S (2 at 3.50, 4 at 3.55 and 2 at 3.71 Å)", "Ni": "4 S (2 at 2.26 and 2 at 2.32 Å) [NiS₄ tetrahedron, angles 106 to 117°]", "Pu": "6 S (2 at 2.67 and 4 at 2.71 Å) [PuS₆ octahedron, angles 86 to 94°]", "S1": "2 Ni at 2.32 Å (117° apart), 2 Pu at 2.67 Å and 2 Cs at 3.50 Å", "S2": "1 Ni at 2.26 Å, 2 Pu at 2.71 Å and 3 Cs (2 at 3.55 and 1 at 3.71 Å)"}, "shortest_distances_of_other_pairs_Å": {"Ni–Pu": 3.3, "Cs–Ni": 3.93, "Cs–Cs": 3.96, "Ni–Ni": 3.96, "Pu–Pu": 3.96}, "lowest_mixture_of_other_formulas": [{"formula": "Cs2Ni3S4", "space_group": "Fmmm", "share_of_atoms": 0.5, "formation_energy_eV_per_atom": -0.908, "structure_is_from": "the Materials Project"}, {"formula": "Pu2S3", "space_group": "Pnma", "share_of_atoms": 0.278, "formation_energy_eV_per_atom": -2.157, "structure_is_by_analogy": true}, {"formula": "CsPuS2", "space_group": "R-3m", "share_of_atoms": 0.222, "formation_energy_eV_per_atom": -1.953, "structure_is_by_analogy": true}], "energy_above_that_mixture_meV_per_atom": -15}, "notes_on_the_results": {"notes": ["Through its 4 S, Ni shares edges with 4 Pu, and corners with 2 Ni (Ni–S–Ni 117°). Through its 6 S, Pu shares edges with 4 Ni and 2 Pu, and corners with 2 Pu (Pu–S–Pu 151°). That count leaves out Cs.", "The formation energy is relative to bcc Cs, ferromagnetic fcc Ni, distorted δ-Pu (not its usual form, antiferromagnetic in r²SCAN+rVV10, unlike the real metal) and orthorhombic S₈.", "The magnetic order is undecided, since the lowest states are too close to rank with confidence.", "The band gap is indirect, from the zone-boundary point k = (0, 1, 0) to the zone-boundary point k = (0.5, 0.5, 0). Both edges of the gap belong to the majority spin. The least direct gap within one spin lies at the zone-boundary point k = (0, 1, 0). r²SCAN puts the filled 5f levels of plutonium too high and the empty ones too low, so the real gap may be much wider than r²SCAN's. Here k is in the reciprocal axes of the conventional cell.", "With spin–orbit coupling it has no gap, as the valence and conduction bands, of both spins together, overlap by at least 0.44 eV."]}, "run_times": {"relaxation_and_ground_state": ["The learned potential PET-OMat, first guess at the structure, which DFT may not use (12 atoms): 8 s on 4 vCPUs (AMD EPYC).", "r²SCAN+rVV10 single point (12 atoms, 48 k-points, spin-polarised): 99 s on 4 vCPUs (Intel Xeon).", "r²SCAN+rVV10 single point, 15 runs (spin-polarised): from 18 s (12 atoms, 120 k-points, light settings) to 6.1 min (24 atoms, 160 k-points) on 16 vCPUs, summing to 23 min.", "r²SCAN+rVV10 relaxation (12 atoms, 120 k-points, spin-polarised, 6 steps): 85 s on 16 vCPUs (AMD EPYC).", "r²SCAN+rVV10 single point with band energies, 3 runs (12 atoms, spin-polarised): from 33 s (120 k-points, bands at 12 k-points) to 2.6 min (320 k-points, bands at 160 k-points) on 16 vCPUs, summing to 4.8 min.", "r²SCAN+rVV10+SOC single point with band energies (12 atoms, 120 k-points, bands at 12 k-points): 3.2 min on 16 vCPUs (AMD EPYC).", "Together these used 8.8 vCPU-hours."]}}